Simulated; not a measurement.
{"material": "amorphous SiO₂/largely crystalline HfO₂ with an oxide layer of 75% Sr and 25% Ca", "family": "dipole layers between amorphous silica and largely crystalline hafnia", "design": {"dopant": "Sr", "codopant": "Ca", "share": 25}, "added_cations_1e14_per_cm2": {"Ca": 1.81, "Sr": 5.44}, "method": "Learned potentials made this structure. NEP89 quenched the two films, and PET-MAD relaxed them, and then, with every mass set to 25 u, melted the middle of the stack at 5000 K, held it at 3200 K for 4.5 ps, cooled it to 1400 K in 9 ps and then to 100 K, and relaxed it. r²SCAN at 500 eV (PAW, Γ point, dipole correction) then relaxed it for up to 12 steps, towards 0.12 eV/Å. Atoms tagged 0 stayed where the potentials put them, and those tagged 2 moved as one body. The undoped stacks' and crystalline oxides' values were calculated beforehand in the DFT code, with the same PAW files. A threshold shift is the vacuum step of a blank, which is the same stack with a layer of HfO₂, less this stack's.", "check_against_measurements": "This method missed its check: for six elements, differences between mean shifts were 0.32 V off, where 0.25 was allowed and predicting no change gives 0.44. That supports a large change's direction, and not its size. The other quantities are unchecked. No measured shift was compared for Ca. Measured with Sr alone, in other stacks: the most negative of five caps of unknown dose (Kirsch et al., Applied Physics Letters, 2008), whose shifts were 0.25 to 0.6 V in size (Sivasubramani et al., VLSI Symposium 2007).", "limits": "There is no silicon channel, gate metal or fixed charge, and the layer was put at the interface by hand. The potentials have no explicit long-range electrostatics. PET-MAD's energies favour large dipoles more than r²SCAN's do, so it probably exaggerates differences between layers. The slab's free faces can set its gap. The melt's height is fixed by an assumed volume for each oxide, which the added thickness mostly repeats.", "note": "This is one small glass. Its step scatters from glass to glass by 0.6 to 1.2 V, depending on the layer, so only the mean of many is a prediction. A state's shares are as the DFT code divides it among the atoms, and another division would give other shares.", "zero_of_the_shifts": "The blank only adds HfO₂ to HfO₂, which should shift nothing, yet its vacuum step lies 0.26 ± 0.05 V from that of the stack with no layer, for an unknown cause. So the zero of these shifts is unsure by about that much, and those from the blank were mostly more negative than the measured ones.", "threshold_shift_of_all_cells_V": {"mean": -1.085, "standard_error": 0.088, "cells": 127, "mean_from_the_stack_with_no_layer": -0.816}, "r2SCAN": {"vacuum_step_hafnia_less_silica_eV": -0.878, "slab_gap_eV": 3.758, "highest_filled_state_shares": {"Si": 0.0, "O": 0.93, "Hf": 0.03, "Sr": 0.03, "Ca": 0.01}, "lowest_empty_state_shares": {"Si": 0.0, "O": 0.4, "Hf": 0.59, "Sr": 0.0, "Ca": 0.0}, "threshold_shift_V": -0.083, "largest_force_left_eV_per_angstrom": 1.529, "dopants": {"Ca": {"effective_coordination_number": 5.42, "oxygen_bond_angstrom": 2.369, "share_of_its_oxygens_on_Si": 0.4, "share_of_its_oxygens_on_Hf": 0.7}, "Sr": {"effective_coordination_number": 4.83, "oxygen_bond_angstrom": 2.509, "share_of_its_oxygens_on_Si": 0.44, "share_of_its_oxygens_on_Hf": 0.64}}, "Si_O_Si_bridges": 43, "oxygens_on_one_Si": 10, "O_O_bonds": 0}, "structure_from_the_learned_potentials": {"cell_angstrom": [10.5, 10.5, 29.0], "elements": "Si O Si O O Si Si O Si O O O O Si O Si O O O O Si O Si O O Si Si Si O O O O Si O O Si O O O Si O O O Si O Si O O O O O O O Si Si O O O O O O O Si Si Si O Si O O Si O O Hf Hf Hf Hf Hf O O O Hf Hf O Hf Hf O O O O O O Hf O O O O O O Hf Hf O Hf O O O O O O Hf O O O Hf O Hf O Hf Hf O O O O O Hf O Hf O O O O O Hf Hf O Hf Hf O O O O O O O O Sr O Ca O O O Sr Ca Sr Sr O O O Sr Sr O", "tags": "1111001010010000000001011110000101010010101000101011001100011111111100112221222221112211211212121111121211121212221211212212121212211221211121221111111111111111", "positions_angstrom": [[7.106, 4.772, 9.113], [2.665, 1.852, 12.15], [9.039, 9.707, 11.048], [0.096, 7.83, 12.54], [0.617, 8.298, 5.804], [5.634, 7.336, 8.484], [5.534, 3.848, 11.476], [6.863, 6.361, 8.934], [9.68, 7.022, 11.456], [8.092, 10.269, 7.88], [0.619, 5.64, 5.939], [4.921, 8.092, 9.742], [3.835, 1.949, 5.313], [0.667, 4.243, 6.769], [4.625, 6.351, 7.658], [8.202, 0.136, 6.285], [4.425, 3.103, 7.555], [7.179, 9.641, 5.473], [0.771, 4.534, 8.368], [8.822, 2.155, 8.514], [4.677, 1.736, 8.393], [5.879, 4.044, 9.888], [8.435, 2.931, 7.147], [2.448, 9.235, 9.805], [6.936, 4.134, 12.296], [3.031, 5.88, 11.645], [3.947, 1.331, 11.362], [1.352, 7.004, 6.399], [7.817, 1.752, 6.162], [5.42, 7.312, 5.312], [9.778, 3.491, 6.447], [0.026, 6.363, 10.252], [3.579, 0.453, 5.956], [9.012, 9.916, 12.706], [2.006, 3.444, 6.337], [3.739, 8.773, 10.664], [9.753, 10.49, 5.805], [1.272, 7.04, 8.033], [3.349, 7.508, 11.662], [5.799, 8.831, 5.878], [4.247, 10.176, 11.424], [2.869, 7.014, 5.851], [1.401, 1.296, 9.432], [7.788, 0.97, 8.928], [6.238, 1.427, 8.717], [0.658, 9.84, 6.301], [8.389, 4.556, 10.088], [2.009, 0.063, 5.746], [1.977, 5.332, 12.702], [0.725, 9.852, 7.91], [8.037, 0.349, 10.43], [2.281, 0.505, 16.615], [3.978, 0.544, 7.534], [3.627, 3.347, 6.159], [9.906, 8.84, 13.657], [0.004, 9.856, 10.457], [5.976, 8.555, 7.471], [4.214, 4.76, 5.56], [7.401, 4.099, 7.67], [0.524, 9.738, 14.416], [8.899, 5.846, 12.284], [3.937, 1.819, 9.809], [8.463, 4.358, 11.712], [1.163, 5.936, 9.187], [9.523, 3.433, 15.991], [4.393, 4.944, 11.799], [1.206, 10.253, 9.396], [3.63, 7.7, 15.594], [4.566, 9.791, 5.395], [4.319, 6.324, 6.055], [8.62, 8.132, 10.87], [2.456, 5.546, 10.088], [6.859, 4.448, 22.156], [9.446, 2.695, 23.255], [4.196, 9.697, 23.248], [5.779, 3.195, 15.987], [9.448, 9.695, 23.252], [8.3, 0.948, 23.68], [5.45, 6.196, 21.672], [2.728, 6.197, 21.867], [1.612, 4.448, 22.159], [7.76, 6.179, 19.27], [1.385, 2.92, 18.017], [2.845, 4.481, 17.545], [9.446, 6.194, 23.254], [5.49, 4.451, 23.631], [8.804, 0.48, 16.255], [1.357, 4.474, 20.107], [0.24, 7.95, 23.621], [6.664, 7.796, 20.058], [9.413, 4.857, 19.393], [1.613, 7.948, 22.151], [4.523, 5.502, 17.882], [8.298, 4.448, 23.683], [6.592, 2.564, 17.768], [0.239, 4.443, 23.629], [9.375, 7.558, 19.223], [1.663, 0.674, 19.801], [0.359, 0.367, 16.028], [5.169, 6.836, 16.37], [3.73, 3.202, 19.244], [6.862, 7.943, 22.153], [6.672, 4.468, 19.999], [2.725, 2.7, 21.871], [4.817, 8.464, 18.135], [5.775, 5.116, 15.338], [7.415, 6.361, 17.409], [0.201, 2.69, 21.673], [5.602, 2.747, 19.558], [7.98, 6.194, 21.861], [7.254, 9.901, 18.085], [5.447, 2.706, 21.672], [6.863, 0.948, 22.153], [2.725, 9.698, 21.86], [2.896, 1.508, 18.253], [5.489, 0.949, 23.62], [8.107, 1.203, 18.001], [5.82, 9.624, 19.365], [8.299, 7.941, 23.68], [9.6, 1.058, 19.382], [7.975, 2.7, 21.866], [3.049, 7.952, 23.678], [6.814, 1.083, 20.032], [4.196, 2.699, 23.257], [1.48, 8.047, 20.036], [1.61, 0.948, 22.153], [0.04, 2.297, 15.286], [3.049, 0.946, 23.679], [1.648, 6.102, 17.959], [0.198, 9.699, 21.667], [5.49, 7.948, 23.624], [0.271, 9.732, 19.5], [10.461, 3.076, 19.394], [3.049, 4.451, 23.688], [4.198, 6.198, 23.257], [0.444, 6.289, 19.491], [5.448, 9.694, 21.664], [4.593, 0.694, 18.858], [0.111, 9.536, 17.565], [2.654, 4.799, 15.685], [0.205, 6.193, 21.674], [9.418, 3.174, 12.142], [0.239, 0.943, 23.627], [7.972, 9.695, 21.871], [2.112, 3.225, 14.125], [9.208, 7.894, 14.73], [7.972, 5.827, 15.004], [10.03, 4.924, 15.696], [9.342, 2.918, 17.572], [6.407, 8.184, 15.646], [4.651, 9.942, 15.848], [8.329, 8.495, 16.773], [3.987, 6.824, 19.695], [1.008, 3.057, 10.699], [5.236, 2.288, 11.887], [5.792, 1.63, 14.864], [3.937, 2.713, 16.742], [1.474, 6.713, 15.163], [7.856, 1.629, 13.647], [7.988, 3.357, 15.376]]}, "structure_after_r2SCAN": {"cell_angstrom": [10.5, 10.5, 29.0], "elements": "Si O Si O O Si Si O Si O O O O Si O Si O O O O Si O Si O O Si Si Si O O O O Si O O Si O O O Si O O O Si O Si O O O O O O O Si Si O O O O O O O Si Si Si O Si O O Si O O Hf Hf Hf Hf Hf O O O Hf Hf O Hf Hf O O O O O O Hf O O O O O O Hf Hf O Hf O O O O O O Hf O O O Hf O Hf O Hf Hf O O O O O Hf O Hf O O O O O Hf Hf O Hf Hf O O O O O O O O Sr O Ca O O O Sr Ca Sr Sr O O O Sr Sr O", "tags": "1111001010010000000001011110000101010010101000101011001100011111111100112221222221112211211212121111121211121212221211212212121212211221211121221111111111111111", "positions_angstrom": [[7.128, 4.782, 9.104], [2.763, 1.847, 12.212], [9.054, 9.724, 10.989], [0.159, 7.895, 12.476], [0.617, 8.298, 5.804], [5.634, 7.336, 8.484], [5.591, 3.852, 11.445], [6.863, 6.361, 8.934], [9.717, 7.059, 11.431], [8.092, 10.269, 7.88], [0.619, 5.64, 5.939], [4.933, 8.1, 9.733], [3.835, 1.949, 5.313], [0.667, 4.243, 6.769], [4.625, 6.351, 7.658], [8.202, 0.136, 6.285], [4.425, 3.103, 7.555], [7.179, 9.641, 5.473], [0.771, 4.534, 8.368], [8.822, 2.155, 8.514], [4.677, 1.736, 8.393], [5.899, 4.047, 9.855], [8.435, 2.931, 7.147], [2.473, 9.266, 9.798], [6.995, 4.147, 12.233], [3.081, 5.891, 11.59], [4.009, 1.338, 11.362], [1.352, 7.004, 6.399], [7.817, 1.752, 6.162], [5.42, 7.312, 5.312], [9.778, 3.491, 6.447], [0.064, 6.366, 10.252], [3.579, 0.453, 5.956], [9.08, 10.001, 12.623], [2.006, 3.444, 6.337], [3.762, 8.792, 10.655], [9.753, 10.49, 5.805], [1.272, 7.04, 8.033], [3.377, 7.515, 11.635], [5.799, 8.831, 5.878], [4.3, 10.186, 11.394], [2.869, 7.014, 5.851], [1.407, 1.322, 9.44], [7.788, 0.97, 8.928], [6.238, 1.427, 8.717], [0.658, 9.84, 6.301], [8.423, 4.607, 10.055], [2.009, 0.063, 5.746], [2.024, 5.344, 12.637], [0.725, 9.852, 7.91], [8.03, 0.354, 10.416], [2.513, 1.034, 16.292], [3.978, 0.544, 7.534], [3.627, 3.347, 6.159], [10.048, 9.008, 13.546], [0.016, 9.849, 10.401], [5.976, 8.555, 7.471], [4.214, 4.76, 5.56], [7.401, 4.099, 7.67], [0.718, 9.928, 14.179], [8.935, 5.897, 12.27], [3.937, 1.829, 9.808], [8.515, 4.409, 11.672], [1.182, 5.928, 9.178], [9.802, 3.751, 15.726], [4.438, 4.946, 11.774], [1.23, 10.278, 9.382], [3.664, 8.134, 15.086], [4.566, 9.791, 5.395], [4.319, 6.324, 6.055], [8.635, 8.149, 10.85], [2.504, 5.554, 10.041], [7.099, 4.996, 21.85], [9.687, 3.243, 22.949], [4.436, 10.245, 22.942], [6.077, 3.471, 15.671], [9.689, 10.242, 22.946], [8.54, 1.496, 23.374], [5.69, 6.744, 21.366], [2.969, 6.745, 21.561], [1.853, 4.996, 21.853], [7.992, 6.636, 18.979], [1.668, 3.439, 17.696], [3.063, 5.054, 17.309], [9.686, 6.742, 22.948], [5.73, 4.998, 23.325], [9.068, 0.826, 16.017], [1.626, 5.008, 19.778], [0.48, 8.498, 23.315], [6.846, 8.354, 19.684], [9.662, 5.309, 19.137], [1.853, 8.496, 21.845], [4.701, 6.209, 17.487], [8.539, 4.996, 23.377], [6.856, 3.039, 17.504], [0.48, 4.991, 23.323], [9.568, 8.014, 18.881], [1.913, 1.284, 19.514], [0.62, 0.652, 15.742], [5.072, 7.0, 15.705], [4.035, 3.86, 18.83], [7.102, 8.491, 21.847], [6.903, 4.995, 19.724], [2.966, 3.248, 21.565], [4.65, 9.342, 18.078], [5.995, 5.299, 14.87], [7.752, 6.62, 17.133], [0.442, 3.238, 21.367], [5.846, 3.278, 19.27], [8.22, 6.742, 21.555], [7.216, 10.468, 17.631], [5.687, 3.254, 21.366], [7.103, 1.496, 21.847], [2.966, 10.246, 21.554], [3.171, 2.041, 17.923], [5.729, 1.497, 23.314], [8.328, 1.627, 17.751], [5.955, 10.23, 19.112], [8.54, 8.488, 23.374], [9.837, 1.495, 19.119], [8.215, 3.247, 21.56], [3.29, 8.499, 23.372], [7.121, 1.59, 19.72], [4.437, 3.247, 22.951], [1.706, 8.551, 19.746], [1.85, 1.495, 21.847], [0.29, 2.597, 15.033], [3.289, 1.494, 23.373], [1.827, 6.618, 17.626], [0.438, 10.247, 21.361], [5.73, 8.496, 23.318], [0.606, 10.295, 19.235], [10.734, 3.562, 19.105], [3.289, 4.999, 23.382], [4.438, 6.746, 22.951], [0.648, 6.807, 19.189], [5.689, 10.241, 21.358], [4.782, 1.402, 18.834], [0.413, 9.981, 17.338], [3.059, 5.349, 15.429], [0.445, 6.741, 21.368], [9.493, 3.236, 12.061], [0.48, 1.491, 23.321], [8.212, 10.243, 21.565], [2.54, 3.375, 14.194], [9.361, 8.148, 14.685], [8.178, 6.113, 14.866], [10.314, 5.23, 15.435], [9.608, 3.306, 17.318], [6.443, 8.35, 15.408], [4.784, 10.217, 15.65], [8.337, 8.87, 16.569], [4.225, 7.445, 19.383], [1.126, 3.059, 10.815], [5.3, 2.298, 11.838], [6.074, 1.818, 14.701], [4.196, 3.154, 16.387], [1.546, 7.019, 14.851], [8.199, 1.712, 13.628], [8.265, 3.652, 15.125]]}, "run_times": ["melt and quench of 2 cells with the learned potential PET-MAD, 64 runs (160 atoms): 2,532 to 5,174 s each on 4 vCPUs (AMD EPYC, Intel Xeon).", "r²SCAN relaxation, 127 runs (160 atoms): 103 to 1,049 s each on 16 vCPUs (AMD EPYC, Intel Xeon).", "HSE06 single point, 4 runs (160 atoms): 415 to 643 s each on 16 vCPUs (AMD EPYC)."]}